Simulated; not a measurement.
{"formula": "Ca3AsP", "space_group": "C2/c", "property": "effective masses", "method": {"name": "r²SCAN+rVV10 without spin–orbit coupling or phonons, as the bare bands' conductivity masses, averaged over each edge's carriers at 300 K", "program": "The DFT code and BoltzTraP2 26.3.1", "known_error": "In our tests against HSE06 with spin–orbit coupling, r²SCAN's mean masses were 8% off for the electrons of 12 semiconductors and 13% off for the holes of nine, which were mostly too light."}, "notes": ["A carrier's mass is the harmonic mean over directions.", "The distance to the next band is the least at one k-point, among the states within 0.1 eV of the edge.", "The remaining notes are on the crystal's structure and ground state.", "The gap in r²SCAN+rVV10 is typically 20 to 30% too narrow, by our tests."], "values": {"electron_mass_mₑ": 0.39, "electron_masses_by_direction_mₑ": {"at 15° from a": 0.36, "along b": 0.38, "at 15° from the normal to the ab plane": 0.44}, "electron_density_of_states_mass_mₑ": 0.36, "effective_density_of_conduction_states_at_300_K_per_cm3": 5.5e+18, "conduction_bottom_at": "Γ", "distance_to_the_next_conduction_band_eV": 0.31, "hole_mass_mₑ": 1.0, "hole_masses_by_direction_mₑ": {"at 18° from [101]": 0.55, "at 18° from [10−1]": 1.5, "along b": 2.0}, "hole_density_of_states_mass_mₑ": 1.0, "effective_density_of_valence_states_at_300_K_per_cm3": 2.6e+19, "valence_top_at": "Γ", "distance_to_the_next_valence_band_eV": 0.15}, "structure": {"cell": {"a": 14.839, "b": 10.415, "c": 7.48, "beta": 94.96}, "sites": [["Ca", "8f", 0.0839, 0.1313, 0.1084], ["Ca", "8f", 0.1187, 0.4657, 0.9621], ["Ca", "8f", 0.181, 0.1611, 0.6348], ["As", "4e", 0, 0.3577, 0.25], ["As", "4e", 0, 0.8913, 0.25], ["P", "8f", 0.2466, 0.4108, 0.7067]], "relaxed_in": "r²SCAN+rVV10", "starting_structure": "a calculated one from the Alexandria database"}, "ground_state": {"method": "r²SCAN+rVV10", "program": "dft", "energy_above_hull_meV_per_atom": 107, "magnetic_order": "none"}, "notes_on_the_results": {"notes": ["The remaining notes are on the crystal's structure and ground state.", "Another structure of this formula, one from Alexandria in space group P2_1/c, lies 71 meV per atom below the crystal."]}, "run_times": {"this_property": ["r²SCAN+rVV10 single point with band energies, 6 runs (20 atoms, 24 k-points): from 11 s (bands at 32 k-points) to 42 s (bands at 208 k-points) on 16 vCPUs, summing to 2.9 min.", "BoltzTraP2, band interpolation and Boltzmann transport (20 atoms, 10 bands, 486 irreducible k-points): 14 s on 4 vCPUs (Intel Xeon).", "Together these used 47 vCPU-minutes."]}}